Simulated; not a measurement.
{"title": "F* + H* → HF(g), at two neighbouring top atoms (C–F and C–H) on otherwise H-covered 4H-SiC(000-1)", "sort": "recombinative desorption", "process": "epitaxy on 4H-SiC from the vapour, or its doping, pretreatment or contamination", "equation": "F* + H* → HF(g)", "surface": "H-covered 4H-SiC(000-1): the face that ends in C. Each dangling bond bears H, except at the reacting site. The site is two neighbouring top atoms (C and C), of which the first bears F and the second H. In the equation, * marks a group on the surface.", "series": [{"series": "recombinative desorption, as the reaction changes (crystal: 4H-SiC; face: (000-1); cover of the other sites: H; site: two neighbouring top atoms)", "what_changes": "the reaction", "here": "F* + H* → HF(g), at two neighbouring top atoms (C–F and C–H)"}, {"series": "recombinative desorption, as the face changes (reaction: F* + H* → HF(g); crystal: 4H-SiC; cover of the other sites: H)", "what_changes": "the face", "here": "(000-1), at two neighbouring top atoms (C–F and C–H)"}], "method": {"slab": "The slab has 8 atomic layers, and was built at the bulk's r²SCAN+rVV10 lattice constants. Its lowest two layers are held, as is the underside's ending of H. The top's reconstruction and cover were chosen, and weren't tested against others. For this record DFT relaxed all but the 36 held atoms of the slab's 120 (Si₄₈C₄₈H₂₃F), in a periodic cell of 10.65 by 10.65 Å at 120° (0.98 nm²) that is 25 Å high. Any DFT that went into making the slab beforehand, as for its lattice constants, was done in our DFT code, another plane-wave PAW code.", "dft": "Plane-wave PAW DFT in VASP 6.6.1, with a cutoff of 500 eV, a 2×2 mesh of k-points shifted from Γ by 0.5 and 0.5 of a step, Gaussian smearing of 0.02 eV and a dipole correction. Each gas is one molecule in a box, at the same cutoff. The PAW datasets are VASP's C_GW_new, F_GW_new, H_GW and Si, whose projectors are applied in real space on slabs. Structures were converged on r²SCAN+rVV10's own forces, to 0.03 eV/Å unless a doubt says otherwise, by our optimiser, in which a learned potential only chooses the next point. Each energy is then a single point from a fresh start, with its total moment held at a whole number. Where a closed shell on a slab had orbitals that polarise easily, or a narrow gap, a start with opposed moments was tried too, and a triplet if that won, if the gap was narrow or, in r²SCAN+rVV10, if one atom had filled and empty levels close together. A molecule with a small gap was tried at other total moments. Other methods began from r²SCAN+rVV10's moments, and on a slab kept an open shell's total. The lowest state is given, and that search can miss a lower one. The values in HSE06-D3(BJ), rev-vdW-DF2 and RPBE are such single points on r²SCAN+rVV10's structures, and not those methods' own minima or saddles. RPBE has no dispersion term, so can put a state that dispersion binds, as it does a large adsorbed molecule, far too high. Short launches in RPBE start each run, seed its spins, and print the charges of r²SCAN+rVV10's orbitals, which they then hold still. Their energies and forces, of which VASP can warn, aren't used.", "search": "Paths were searched with the potential PET-MAD (PET-MAD-S 1.6, learned from r²SCAN without spin), with D3(BJ) added. From 1 choice of reacting atoms it relaxed 95 poses with the bonds half made, tried to climb from 1 of them to saddles, and drove the bonds from 10 other starts, and found 11 paths, repeats included. One of the lowest paths was then tried in DFT. Each saddle has a negative curvature in DFT, and was followed down on both sides. A lower path, or another reaction altogether, may exist.", "clusters": "A value “on a cluster” is the slab's in HSE06-D3(BJ), plus the named method's less HSE06-D3(BJ)'s on C3H15FSi5, which is cut from each structure around the reacting atoms, with H on its 13 cut bonds. A gas is its own cluster. Those runs are PySCF's, all-electron and scalar-relativistic (X2C), with density fitting and no counterpoise correction. The functionals are in x2c-TZVPPall with added diffuse functions, and the VV10 and rVV10 terms are evaluated on densities that were converged without them. CCSD(T) is on restricted Hartree–Fock orbitals in x2c-TZVPPall, with a frozen core, and without the empty natural orbitals that MP2 and HSE06 hardly fill. MP2 adds those orbitals and the step to x2c-QZVPPall with diffuse functions, without extrapolating. Whatever the cluster leaves out, such as most of a molecule's binding by dispersion, stays the hybrid's. As a test of the cut, the change from r²SCAN+rVV10 to HSE06-D3(BJ) in the barrier differs by 0.03 eV between cluster and slab, or 1% of that value. In six other cases, ωB97M-V's values on a cluster lay a mean 0.07 eV (6%) from its values on the whole slab in our DFT code, mostly binding more, and 0.19 eV (25%) for one adsorption.", "zero_point_terms": "They are harmonic, from the vibrations of 9 atoms at and around the reacting bonds, with all the others held. Each is for r²SCAN+rVV10's own states, and needn't suit a method whose value is between others. DFT's are from central differences of 0.03 Å, which soften the turning of an X–H, so that a free H₂'s or HF's reads up to about 200i cm⁻¹. "}, "known_errors": ["This sort of step missed our check against measurements. Against 6 measured barriers to the desorption of H₂ from Si, Ge and diamond, and of HCl and HBr from Ge, with zero-point terms added and the lowest of our mechanisms for each, r²SCAN+rVV10 was off by 0.33 eV on average (15% of their mean size), and too high in 4. On the same structures the error was 0.34 eV (15%) in HSE06-D3(BJ), 0.43 eV (19%) in rev-vdW-DF2, 0.49 eV (21%) in RPBE. Of 8 differences over 0.3 eV between those cases, r²SCAN+rVV10 had the right sign in 8, and was off by 0.63 eV (39%) on average. Most of the references rest on desorption peaks with an assumed prefactor, and are uncertain by about 15%. The largest misses, on diamond, are each for one mechanism. These checks, and any counts of repeated searches, are from calculations in our DFT code, another code. On our DFT code's structures for 81 cases, VASP's barriers and energies differed from that code's by a mean 0.016 eV in r²SCAN+rVV10 (1.4% of their mean size), by 0.009 eV or less in HSE06-D3(BJ) and RPBE (under 1%), and by 0.031 eV in rev-vdW-DF2 (3%). In the 38 quickest of 64 cases that were repeated whole, r²SCAN+rVV10's values differed by a median 0.013 eV (1%). But three of those searches ended with another path or site, and had values up to fourfold, or 1.5 eV, apart.", "In 94 random steps of this kind, a second search with two to four times the tries found a path more than 0.1 eV lower, or one with no barrier, in 6, where barriers averaged 1.0 eV. Six slower ones hadn't ended, and neither search can find a mechanism that wasn't among its routes.", "In our DFT code, a finer k-mesh moved barriers and reaction energies by under 0.01 eV on average (under 1%), and by 0.17 eV at most.", "Energies are electronic ones, extrapolated to no smearing, with no zero-point, thermal or entropy terms and no spin–orbit coupling. They hold for this slab and coverage, and the slab's size wasn't varied for this case."], "doubts": ["Some of these results are doubtful; see the notes after them."], "reacting_bonds": {"site_and_mechanism": "the two groups join and leave", "bonds_to_form": ["F119–H120"], "bonds_to_break": ["C1–H120"], "bonds_free_to_break_or_stay": ["C6–F119"]}, "outcome": "One saddle was found on the path.", "values": [{"quantity": "barrier", "definition": "The energy of the saddle less that of the surface before the step.", "eV": {"r²SCAN+rVV10": 2.97, "CCSD(T) on a cluster": null, "HSE06-D3(BJ)": 3.27, "rev-vdW-DF2": 2.78, "RPBE": 2.71, "ωB97M-V on a cluster": 3.49}, "agreement": "The slab's 3 methods with dispersion span 0.49 eV, or 16% of r²SCAN+rVV10's value.", "zero_point_term_to_add_eV": {"r²SCAN+rVV10": -0.19}}, {"quantity": "reverse barrier", "definition": "The energy of the saddle less that of the path's end.", "eV": {"r²SCAN+rVV10": 0.66, "CCSD(T) on a cluster": null, "HSE06-D3(BJ)": 0.84, "rev-vdW-DF2": 0.3, "RPBE": 0.46, "ωB97M-V on a cluster": null}, "agreement": "The slab's 3 methods with dispersion span 0.54 eV, or 82% of r²SCAN+rVV10's value.", "zero_point_term_to_add_eV": {"r²SCAN+rVV10": -0.11}}, {"quantity": "largest rise", "definition": "Each method's own largest rise from one state to a later one, between the reactants and the products, among the states that it calculated. In r²SCAN+rVV10 it's from the surface before the step to the saddle.", "eV": {"r²SCAN+rVV10": 2.97, "CCSD(T) on a cluster": null, "HSE06-D3(BJ)": 3.27, "rev-vdW-DF2": 2.93, "RPBE": 2.71, "ωB97M-V on a cluster": 3.49}, "agreement": "The slab's 3 methods with dispersion span 0.34 eV, or 11% of r²SCAN+rVV10's value.", "zero_point_term_to_add_eV": {"r²SCAN+rVV10": -0.19}}, {"quantity": "reaction energy", "definition": "The energy of the products apart less that of the surface before the step. It's negative where the step releases energy. The surface after is the lowest of 2 relaxed forms.", "eV": {"r²SCAN+rVV10": 2.75, "CCSD(T) on a cluster": null, "HSE06-D3(BJ)": 2.82, "rev-vdW-DF2": 2.93, "RPBE": 2.49, "ωB97M-V on a cluster": null}, "agreement": "The slab's 3 methods with dispersion agree on the sign, and span 0.18 eV, or 7% of r²SCAN+rVV10's value. RPBE, without dispersion, has the same sign as r²SCAN+rVV10.", "zero_point_term_to_add_eV": {"r²SCAN+rVV10": -0.12}}, {"quantity": "reaction energy before anything leaves", "definition": "The energy of the path's end less that of the surface before the step.", "eV": {"r²SCAN+rVV10": 2.31, "CCSD(T) on a cluster": null, "HSE06-D3(BJ)": 2.43, "rev-vdW-DF2": 2.48, "RPBE": 2.25, "ωB97M-V on a cluster": null}, "agreement": "The slab's 3 methods with dispersion agree on the sign, and span 0.17 eV, or 7% of r²SCAN+rVV10's value. RPBE, without dispersion, has the same sign as r²SCAN+rVV10.", "zero_point_term_to_add_eV": {"r²SCAN+rVV10": -0.09}}, {"quantity": "desorption energy of what leaves", "definition": "The energy of the products apart less that of the path's end. It includes the surface's relaxation afterwards, and no barrier to it was searched for.", "eV": {"r²SCAN+rVV10": 0.44, "CCSD(T) on a cluster": null, "HSE06-D3(BJ)": 0.4, "rev-vdW-DF2": 0.45, "RPBE": 0.24, "ωB97M-V on a cluster": null}, "agreement": "The slab's 3 methods with dispersion agree on the sign, and span 0.05 eV, or 11% of r²SCAN+rVV10's value. RPBE, without dispersion, has the same sign as r²SCAN+rVV10.", "zero_point_term_to_add_eV": {"r²SCAN+rVV10": -0.03}}], "rate_constants": {"about": "log₁₀ of rates in s⁻¹ over one saddle at one site, by harmonic transition-state theory. Each takes its method's energies, and r²SCAN+rVV10's quantum vibrations of the atoms that the zero-point terms cover, with those under 50 cm⁻¹ raised to that. The spread is that of the methods with dispersion. It isn't the whole error, since tunnelling, other paths, anharmonic motion and the other atoms' entropy are left out. None is given where a barrier is too low for the theory, or from a molecule that the method binds by under 3kT. They haven't been checked against measurements, and aren't rates of growth or etching.", "tables": [{"of": "From the surface before the step over the saddle.", "rates": [{"celsius": 1100, "log10_per_second": {"r²SCAN+rVV10": 4.3, "HSE06-D3(BJ)": 3.2, "rev-vdW-DF2": 5.0, "RPBE": 5.3, "ωB97M-V on a cluster": 2.4}, "spread_in_decades": 2.6}, {"celsius": 1350, "log10_per_second": {"r²SCAN+rVV10": 6.0, "HSE06-D3(BJ)": 5.0, "rev-vdW-DF2": 6.6, "RPBE": 6.8, "ωB97M-V on a cluster": 4.4}, "spread_in_decades": 2.2}, {"celsius": 1600, "log10_per_second": {"r²SCAN+rVV10": 7.2, "HSE06-D3(BJ)": 6.4, "rev-vdW-DF2": 7.7, "RPBE": 7.9, "ωB97M-V on a cluster": 5.8}, "spread_in_decades": 1.9}]}, {"of": "Backwards from the path's end over the saddle. The molecule can desorb instead, so this doesn't rank gases by how readily they react.", "rates": [{"celsius": 1100, "log10_per_second": {"r²SCAN+rVV10": 10.6, "HSE06-D3(BJ)": 9.9, "rev-vdW-DF2": 11.9, "RPBE": null}, "spread_in_decades": 2.0}, {"celsius": 1350, "log10_per_second": {"r²SCAN+rVV10": null, "HSE06-D3(BJ)": null, "rev-vdW-DF2": 12.1, "RPBE": null}}]}]}, "notes": ["CCSD(T) on a cluster gave no energy for the saddle, the path's end and the surface after the step. Its T₁ diagnostic of 0.025 is too large for one reference to be trusted.", "ωB97M-V on a cluster gave no energy for the path's end and the surface after the step. A closed shell or a doublet on the cluster can't stand for the slab's spin.", "HSE06-D3(BJ)'s values, and any that build on them, are less sure for the saddle, where r²SCAN+rVV10's gap is under 0.3 eV, since exact exchange on so few k-points can open a false gap.", "HSE06-D3(BJ)'s exact exchange is on VASP's coarser grid (PRECFOCK = Fast). "], "states": {"about": "All of these are r²SCAN+rVV10's, unless a key names another method. An atom's number is its place in the cell, and a bonded neighbour is any atom within about 1.3 times the sum of the covalent radii, which at a saddle can be a mere contact. Energies count from the surface before the step, with any arriving gas far away. An imaginary wavenumber is from DFT's curvature along a direction that the optimiser's model gave, so its size is roughly a lower limit. Stiff vibrations are the harmonic ones above 1300 cm⁻¹, of the atoms around the reacting bonds alone. An atom's moment is that within its Voronoi cell. A slab's gap and edges are those of the whole thin slab at its k-points, surface states and underside included, so they aren't the material's own. Those points omit Γ, so they can overstate even the slab's gap, and serve only to compare states. Where a molecule has no bound empty level, its LUMO is a state of its box. The dipole is the whole cell's, and is positive where its positive end is on top. Bader's charges are from VASP's smooth valence density, in basins that critic2 found, and in tests lay up to 0.23 e from those of our DFT code (about 6% of Si's, and 10% of H's). ", "in_order": [{"state": "the surface before the step", "is": "a minimum", "energy_eV": 0.0, "lengths_Å": {"F119–H120": 3.08, "C1–H120": 1.1, "C6–F119": 1.46}, "stiff_vibrations_per_cm": [3002], "bonded_neighbours_Å": {"C1": "H120 1.10, Si16 1.87, Si13 1.87, Si23 1.87", "C6": "F119 1.46, Si17 1.89, Si20 1.89, Si16 1.89", "F119": "C6 1.46", "H120": "C1 1.10"}, "bader_charges_e": {"C1": -2.11, "C6": -1.52, "F119": -0.64, "H120": 0.03}, "gap_eV": {"r²SCAN+rVV10": 3.18, "HSE06-D3(BJ)": 3.76}, "band_edges_from_the_vacuum_eV": {"r²SCAN+rVV10": {"highest_filled": -4.58, "lowest_empty": -1.41}, "HSE06-D3(BJ)": {"highest_filled": -4.99, "lowest_empty": -1.22}}, "dipole_e_Å": 0.89}, {"state": "the path's start", "is": "a minimum", "energy_eV": 0.0, "lengths_Å": {"F119–H120": 3.08, "C1–H120": 1.1, "C6–F119": 1.46}}, {"state": "the saddle", "is": "a saddle", "energy_eV": 2.97, "lengths_Å": {"F119–H120": 1.26, "C1–H120": 1.3, "C6–F119": 2.83}, "angles_deg": {"C1–H120–F119": 158, "C6–F119–H120": 81}, "imaginary_wavenumber_per_cm": 1392, "stiff_vibrations_per_cm": [1383], "bonded_neighbours_Å": {"C1": "H120 1.30, Si16 1.82, Si13 1.84, Si23 1.84", "C6": "Si16 1.84, Si17 1.85, Si20 1.85", "F119": "H120 1.26", "H120": "F119 1.26, C1 1.30"}, "bader_charges_e": {"C1": -2.45, "C6": -1.99, "F119": -0.73, "H120": 0.45}, "moments_muB": {"cell": 0.0, "C6": 0.31}, "gap_eV": {"r²SCAN+rVV10": 0.14, "HSE06-D3(BJ)": 0.86}, "dipole_e_Å": 0.41}, {"state": "the path's end", "is": "a minimum", "energy_eV": 2.31, "lengths_Å": {"F119–H120": 0.96, "C1–H120": 1.81, "C6–F119": 4.47}, "stiff_vibrations_per_cm": [3264], "bonded_neighbours_Å": {"C1": "Si16 1.84, Si13 1.85, Si23 1.85", "C6": "Si16 1.84, Si20 1.84, Si17 1.84", "F119": "H120 0.96", "H120": "F119 0.96"}, "bader_charges_e": {"C1": -2.23, "C6": -2.21, "F119": -0.8, "H120": 0.72}, "moments_muB": {"cell": 2.0, "C6": 0.75, "C1": 0.56, "H120": 0.12, "C28": 0.11}, "gap_eV": {"r²SCAN+rVV10": 0.73, "HSE06-D3(BJ)": 1.32}, "dipole_e_Å": 0.61}, {"state": "the surface after the step", "is": "a minimum", "bonded_neighbours_Å": {"C1": "Si16 1.84, Si23 1.84, Si13 1.84", "C6": "Si16 1.84, Si20 1.84, Si17 1.84"}, "bader_charges_e": {"C1": -2.21, "C6": -2.21}, "moments_muB": {"cell": 2.0, "C1": 0.74, "C6": 0.74}, "gap_eV": {"r²SCAN+rVV10": 1.24, "HSE06-D3(BJ)": 1.88}, "band_edges_from_the_vacuum_eV": {"r²SCAN+rVV10": {"highest_filled": -4.39, "lowest_empty": -3.15}, "HSE06-D3(BJ)": {"highest_filled": -4.75, "lowest_empty": -2.88}}, "dipole_e_Å": 1.0}, {"state": "the leaving gas", "is": "a molecule of HF", "lengths_Å": {"F119–H120": 0.92}, "stiff_vibrations_per_cm": [4054], "bonded_neighbours_Å": {"F119": "H120 0.92", "H120": "F119 0.92"}, "bader_charges_e": {"F119": -0.76, "H120": 0.76}, "homo_lumo_gap_eV": {"r²SCAN+rVV10": 9.72, "HSE06-D3(BJ)": 10.73}}]}, "structures": {"about": "Positions in Å of the reacting groups and the atoms that hold them, with the vacuum along +z. The slab is periodic in its plane, so two bonded atoms may be printed a cell apart. The minima and saddles are r²SCAN+rVV10's.", "the path's start": "C1 3.55 0.00 15.64; C6 3.55 3.08 15.60; Si13 1.78 0.00 15.04; Si16 4.45 1.52 15.03; Si17 1.75 3.07 15.03; Si20 4.45 4.63 15.03; Si23 4.44 -1.54 15.05; F119 3.55 3.08 17.07; H120 3.56 0.01 16.74", "the saddle": "C1 3.55 0.00 15.61; C6 3.56 3.06 15.34; Si13 1.80 0.00 15.05; Si16 4.45 1.48 15.05; Si17 1.74 3.06 15.04; Si20 4.46 4.64 15.04; Si23 4.43 -1.52 15.08; F119 3.61 1.45 17.66; H120 3.56 0.54 16.79", "the path's end": "C1 3.55 0.00 15.48; C6 3.55 3.08 15.49; Si13 1.76 0.00 15.05; Si16 4.45 1.54 15.06; Si17 1.76 3.08 15.05; Si20 4.45 4.63 15.05; Si23 4.45 -1.56 15.04; F119 3.68 -0.48 18.20; H120 3.61 -0.24 17.28"}, "notes_on_the_results": {"doubts": ["The total spin changes between the saddle and the path's end. The crossing between the spin states wasn't calculated, and may lie higher or slow the step."]}, "run_times": ["relaxations with the learned potential PET-MAD and D3(BJ) (120 atoms): 36 s on 8 vCPUs (AMD EPYC).", "search for the step's paths with the learned potential PET-MAD and D3(BJ) (120 atoms): 1,721 s on 16 vCPUs (AMD EPYC).", "single points of a molecule or a capped cluster in HSE06-D3(BJ), ωB97M-V, r²SCAN+rVV10, in a triple-zeta basis, in PySCF, 3 runs (2 to 24 atoms): 7 to 324 s each on 8 vCPUs (Intel Xeon).", "CCSD(T) of a molecule or a capped cluster in a triple-zeta basis, with MP2 in a quadruple-zeta one, in PySCF, 2 runs (24 atoms): 628 to 746 s each on 16 vCPUs (AMD EPYC).", "CCSD(T) of a molecule or a capped cluster in a triple-zeta basis, with MP2 in a quadruple-zeta one, in PySCF (2 atoms): 5 s on 8 vCPUs (Intel Xeon)."]}